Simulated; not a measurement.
{"formula": "Rb4CeU3Te8", "space_group": "R-3m", "property": "band gap", "method": {"name": "HSE06, without phonons or spin–orbit coupling", "program": "dft", "known_error": "We have no test on such magnets, and in our tests on four magnetic dioxides of actinides HSE06 missed the measured gap by 0.3 eV on average."}, "notes": ["Whether the gap is direct is left open, since the calculated cell is nearly 4 copies of a smaller one, whose bands it folds together.", "Spin–orbit coupling, which is left out, splits the 5f bands of uranium, and may change this gap markedly.", "HSE06 with spin–orbit coupling isn't set up here for magnets.", "The remaining notes are on the crystal's structure and ground state.", "r²SCAN leaves the 4f electron of trivalent Ce at the Fermi level, which can make an insulator a metal. A partly filled 4f shell has several states in r²SCAN, and a calculation can end in one that is up to 0.1 eV per atom above the lowest.", "A partly filled 5f shell has several states in r²SCAN, and a calculation can end in one that is up to 0.1 eV per atom above the lowest, with another gap and another ranking of the magnetic orders.", "The ground state's moments on uranium are the spins alone, without the orbital moments that spin–orbit coupling brings. The real moments on uranium, and their order, may be quite different, or they may vanish.", "r²SCAN+rVV10 can choose the wrong magnetic order, or give one to a crystal that really has none."], "caution": "Some of these results are doubtful; see the notes after them.", "structure": {"cell": {"a": 9.265, "c": 25.278}, "sites": [["Rb", "3a", 0, 0, 0], ["Rb", "9e", 0.5, 0, 0], ["Ce", "3b", 0, 0, 0.5], ["U", "9d", 0.5, 0, 0.5], ["Te", "6c", 0, 0, 0.2356], ["Te", "18h", 0.1656, 0.8344, 0.0974]], "relaxed_in": "r²SCAN+rVV10", "starting_structure": "a calculated one from the Alexandria database"}, "values": {"band_gap_eV": 0.94, "gap_type": null, "least_direct_gap_eV": null, "band_gap_with_spin_orbit_eV": null}, "ground_state": {"method": "r²SCAN+rVV10", "program": "dft", "energy_above_hull_meV_per_atom": 0, "band_gap_eV": 0.22, "band_gap_with_spin_orbit_eV": 0.0, "magnetic_order": "ferromagnetic", "kind_of_order_is_decided_in_this_method": false}, "notes_on_the_results": {"notes": ["HSE06's state is the lower of two that were found with the d or f orbitals filled differently, by 64 meV per atom.", "The remaining notes are on the crystal's structure and ground state.", "The magnetic order is undecided, since the lowest states are too close to rank with confidence.", "The gap depends on the order: in r²SCAN+rVV10 and on the same k-points, another state, with opposed spins and no net moment, has a gap that is 0.11 eV wider."]}, "run_times": {"this_property": ["HSE06 single point with band energies (16 atoms, 16 k-points, bands at 2 k-points, spin-polarised): 49 min on 16 vCPUs (Intel Xeon).", "HSE06 single point with band energies, 2 runs (16 atoms, 16 k-points, spin-polarised): 8.8 min (bands at 2 k-points) and 15 min (bands at 9 k-points) on 32 vCPUs (Intel Xeon).", "PBEsol+U single point, 2 runs (16 atoms, 9 k-points, spin-polarised): 44 s to 5.4 min each on 4 vCPUs (Intel Xeon).", "PBEsol+U search for the lowest filling of the orbitals (16 atoms, 9 k-points, spin-polarised, light settings): 5.0 min on 4 vCPUs (Intel Xeon).", "Together these used 27 vCPU-hours."]}}